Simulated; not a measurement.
{"formula": "Tl2SrV3F12", "space_group": "C2/m", "property": "electric field gradients and quadrupole couplings", "method": {"name": "r²SCAN+U (U = 1 eV on V)", "program": "dft", "known_error": "In our tests on 74 crystals, none a known magnet or with a U, 83 quadrupole couplings lay typically 10% from the measured ones, but small ones can be far off, and in four salts with nearly degenerate d orbitals Fe's Mössbauer splittings were mostly 1.6 to 3 times too large."}, "notes": ["The gradients are for atoms at rest. Vzz is the tensor's principal value of largest size. A coupling is the size of eQVzz/h, for the isotope's tabulated quadrupole moment Q (Stone, IAEA, INDC(NDS)-0833, 2021). A site's number counts its element's sites in the structure's order.", "Spin–orbit coupling is left out, which can move the gradients at and beside Tl. In our tests it moved some heavy elements' by next to nothing, and Bi's in Bi₂Se₃ by over half.", "We haven't compared a gradient at Tl with measurement, so the known error doesn't cover it.", "The gradients are those of the magnetic state, whose order, uneven filling of the orbitals or slight distortion can give a site a gradient or an asymmetry that the structure's symmetry forbids. Where it makes a site's atoms differ, the largest is given. An NQR line leaves out the hyperfine field of that order, which would split it.", "The remaining notes are on the crystal's structure and ground state.", "r²SCAN+U can choose the wrong magnetic order, or give one to a crystal that really has none.", "With a U, an order of the d orbitals can distort a crystal far more than it really does."], "caution": "Some of these results are doubtful; see the notes after them.", "structure": {"cell": {"a": 12.798, "b": 7.488, "c": 6.967, "beta": 122.92}, "sites": [["Tl", "4i", 0.3573, 0, 0.5829], ["Sr", "2a", 0, 0, 0], ["V", "2c", 0, 0, 0.5], ["V", "4e", 0.25, 0.25, 0], ["F", "4i", 0.1341, 0, 0.4615], ["F", "4i", 0.3071, 0, 0.0532], ["F", "8j", 0.0736, 0.1787, 0.7453], ["F", "8j", 0.1816, 0.2114, 0.1934]], "relaxed_in": "r²SCAN+U (U = 1 eV on V)", "starting_structure": "a calculated one from the Alexandria database"}, "values": {"sites": {"Tl": {"Vzz_1e21_V_per_m2": -10.6, "asymmetry": 0.23}, "Sr": {"Vzz_1e21_V_per_m2": -6.85, "asymmetry": 0.61, "isotope": "87Sr", "quadrupole_coupling_size_MHz": 50.5, "highest_NQR_line_MHz": 8.16}, "V1": {"Vzz_1e21_V_per_m2": -7.64, "asymmetry": 0.82, "Vzz_axis": "at 77° to its shortest bond (to F)", "isotope": "51V", "quadrupole_coupling_size_MHz": 9.61, "highest_NQR_line_MHz": 1.91}, "V2": {"Vzz_1e21_V_per_m2": -3.03, "asymmetry": 0.04, "Vzz_axis": "at 87° to its shortest bond (to F)", "isotope": "51V", "quadrupole_coupling_size_MHz": 3.81, "highest_NQR_line_MHz": 0.817}, "F1": {"Vzz_1e21_V_per_m2": 5.71, "asymmetry": 0.26}, "F2": {"Vzz_1e21_V_per_m2": 6.7, "asymmetry": 0.3}, "F3": {"Vzz_1e21_V_per_m2": 6.74, "asymmetry": 0.37}, "F4": {"Vzz_1e21_V_per_m2": 3.99, "asymmetry": 0.18}}}, "ground_state": {"method": "r²SCAN+U", "program": "dft", "energy_above_hull_meV_per_atom": 11, "magnetic_order": "ferrimagnetic", "kind_of_order_is_decided_in_this_method": false}, "notes_on_the_results": {"notes": ["By Löwdin's projections, V1's d orbitals hold 3.10 electrons, and dxy + dx²−y² − (dxz + dyz)/2 − dz² is −0.53, with z along the axis of Vzz; V2's d orbitals hold 3.27 electrons, and dxy + dx²−y² − (dxz + dyz)/2 − dz² is −0.26, with z along the axis of Vzz. These counts move charge from anions to cations, so they compare only between sites with like neighbours, and to about 0.03 electron. A positive imbalance makes Vzz more positive, but uneven p orbitals, which aren't counted, often outweigh it.", "At Tl, Sr, F1, F2, F3 and F4, a coarser mesh of k-points may change the gradient by up to a quarter, or by 0.04 × 10²¹ V/m² where it is small.", "Where the asymmetry is near 1, Vzz's sign and axis say little.", "The remaining notes are on the crystal's structure and ground state.", "The crystal's relaxation moved far from the starting structure.", "The crystal's relaxation began in space group R-3m with 18 atoms in the primitive cell, and didn't keep that symmetry.", "The magnetic order is undecided, since the lowest states are too close to rank with confidence.", "Against the structure on which the magnetic orders were first compared, the lowest one's relaxation strains the crystal by up to 4.6% and shifts atoms by up to 0.62 Å.", "The electrons with a U may settle in several states, and this is the lowest that a search found in this cell.", "The ground state's Fermi level lies about 0.3 eV above a gap of about 0.5 eV, with 1 electron between them for every 18 atoms, and about 0.3 eV below a gap of about 1.0 eV, with 2 holes between them for every 18 atoms.", "The crystal comes out as a metal with its U, which suits insulators: a U favours moments, and an order of charges or orbitals that would open a gap can be missed."]}, "run_times": {"this_property": ["r²SCAN+U single point with electric field gradients, 2 runs (18 atoms, spin-polarised): 81 s (7×7×7 k-mesh) and 2.5 min (9×9×9 k-mesh) on 16 vCPUs (Intel Xeon).", "r²SCAN+U single point (18 atoms, 400 k-points, spin-polarised): 3.3 min on 16 vCPUs (Intel Xeon).", "Together these used 1.9 vCPU-hours."]}}